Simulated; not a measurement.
{"formula": "Pu3PN3", "space_group": "R-3", "property": "magnetic ground state among collinear orders", "method": {"name": "r²SCAN", "program": "dft", "known_error": "On compounds of Ce, Yb and the actinides in our tests, it told rightly whether a magnet has a net moment or is an antiferromagnet in 29 of 41, and gave moments to 30 of 43 that have no magnetic order."}, "notes": ["The moments are spins alone, and a site's is that within a sphere whose radius is about 0.4 of its atom's shortest bond.", "A partly filled 5f shell has several states in r²SCAN, and a calculation can end in one that is up to 0.1 eV per atom above the lowest, with another gap and another ranking of the magnetic orders.", "The moments on plutonium are the spins alone, without the orbital moment, which opposes the spin and is usually as large or larger. The real moments on plutonium, and their order, may be quite different, or they may vanish.", "r²SCAN puts the filled 5f levels of plutonium too high and the empty ones too low, so the real gap may be much wider than r²SCAN's. Spin–orbit coupling, which is left out, splits the 5f bands of plutonium, and may change the band gap markedly."], "caution": "Some of these results are doubtful; see the notes after them.", "values": {"magnetic_order": "ferromagnetic", "kind_of_order_is_decided_in_this_method": false, "net_moment_μB_per_formula_unit": 12.0, "magnetisation_T": 1.09, "site_moments_μB": {"Pu": 3.68, "P": -0.26, "N": -0.27}, "list_of_orders": [{"order": "spins opposed in none of the Pu–Pu pairs at 3.53 Å, none at 3.61 Å, none at 3.72 Å and all at 4.37 Å", "energy_meV_per_magnetic_atom": -34}, {"order": "spins opposed in none of the Pu–Pu pairs at 3.53 Å, 2/3 at 3.61 Å, 2/3 at 3.72 Å and 1/3 at 4.37 Å", "energy_meV_per_magnetic_atom": -25}, {"order": "spins opposed in 1/3 of the Pu–Pu pairs at 3.53 Å, 1/3 at 3.61 Å, none at 3.72 Å and 1/3 at 4.37 Å", "energy_meV_per_magnetic_atom": -4.3}, {"order": "parallel spins", "energy_meV_per_magnetic_atom": 0}, {"order": "spins opposed in all of the Pu–Pu pairs at 3.53 Å, all at 3.61 Å, none at 3.72 Å and none at 4.37 Å", "energy_meV_per_magnetic_atom": 30}]}, "structure": {"cell": {"a": 6.659, "c": 19.985}, "sites": [["Pu", "18f", 0.0037, 0.3526, 0.4027], ["P", "6c", 0, 0, 0.1663], ["N", "18f", 0.0068, 0.3235, 0.6237]], "relaxed_in": "r²SCAN", "starting_structure": "a calculated one from the Alexandria database"}, "ground_state": {"method": "r²SCAN", "program": "dft", "energy_above_hull_meV_per_atom": 65}, "notes_on_the_results": {"notes": ["By their coarse meshes of k-points, the list's energies can be several meV off.", "The magnetic order is undecided, since the states that were compared may fill their orbitals differently. The values are for the one that ends lowest.", "This is the lowest state found from 14 collinear starts. The list's distances and energies, per Pu, are from rougher runs with fewer k-points, on the structure relaxed from parallel spins. With the two compared states relaxed and with the full k-points, the best other state lies 54 meV per Pu higher. The list leaves out further states, from +2.5 up.", "The rougher runs and the final ones disagree by far more than their k-points explain, so they probably reached different fillings of the orbitals. So the differences from parallel spins in the list aren't couplings of the spins, and the order is in doubt.", "Its bands and formation energy have no values with spin–orbit coupling, since the further runs for that didn't find the crystal's gap again, even without the coupling.", "The sizes of their spin moments in μB with the coupling, and in brackets without it, are: Pu 3.50 (3.70), P 0.28 (0.33), N 0.22 (0.26), net 11.55 (12.00) per formula unit."]}}